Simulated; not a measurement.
{"formula": "AgScSeS", "space_group": "Cm", "property": "relaxed structure and formation energy", "method": {"name": "r²SCAN", "program": "dft", "known_error": "On compounds other than oxides and halides in our tests, it missed measured formation enthalpies by 0.06 eV per atom and volumes by 1.6% on average. Its competing phases and elements may have used any of our builds. Put on one zero, their energies agreed within 0.13 meV per atom in nine of ten, but about one magnetic run in fifty ended in another state."}, "notes": ["A learned potential took the relaxation's first steps, and DFT finished it. No distortion of lower symmetry was looked for, except any that an order of spins or orbitals brings, so the crystal may be unstable against one.", "The hull is built from a list of measured and predicted phases of these elements, in the same method. Most of those were relaxed by a learned potential and then loosely by DFT, which in a few left the potential's cell as it was.", "In our tests the cohesive energies of 22 transition metals missed by 0.4 eV per atom on average, and a compound carries its elements' errors in proportion.", "The formation energy is relative to fcc Ag, hcp Sc (ferromagnetic in r²SCAN, unlike the real metal; the moments lower that metal by about 40 meV per Sc atom), trigonal Se and orthorhombic S₈.", "Our list of phases has no other structure of this formula, so none was compared.", "r²SCAN puts Cu's and Ag's filled d levels too high, so such a compound's gap is typically 0.6 to 1.1 eV too narrow, and can close."], "structure": {"cell": {"a": 6.68, "b": 3.797, "c": 6.596, "beta": 95.66}, "sites": [["Ag", "2a", 0, 0, 0], ["Sc", "2a", 0.0707, 0, 0.5129], ["Se", "2a", 0.7131, 0, 0.2711], ["S", "2a", 0.4201, 0, 0.7208]], "relaxed_in": "r²SCAN", "before_relaxation": {"source": "a calculated one from the Alexandria database", "space_group": "Cm", "cell": {"a": 6.726, "b": 3.811, "c": 6.605, "beta": 95.82}, "sites": [["Ag", "2a", 0, 0, 0], ["Sc", "2a", 0.0707, 0, 0.5131], ["Se", "2a", 0.7128, 0, 0.2698], ["S", "2a", 0.4201, 0, 0.7195]]}}, "values": {"formation_energy_eV_per_atom": -1.347, "energy_above_hull_meV_per_atom": 29, "cohesive_energy_eV_per_atom": 4.44, "band_gap_eV": 1.06, "gap_is_direct": false, "least_direct_gap_eV": 1.75, "density_g_per_cm3": 5.26, "volume_Å3_per_atom": 20.81, "magnetic_order": "none", "dimensions_of_bonding": 3, "is_polar": true, "nearest_neighbours_Å": {"Sc–S": 2.59, "Ag–S": 2.66, "Sc–Se": 2.71}, "neighbours": {"Ag": "2 S at 2.66 Å, 3 Se (1 at 2.75 and 2 at 2.89 Å) and 2 Sc at 3.29 and 3.37 Å", "Sc": "3 S (1 at 2.59 and 2 at 2.60 Å), 3 Se (2 at 2.71 and 1 at 2.74 Å) and 2 Ag at 3.29 and 3.37 Å [ScS₃Se₃ octahedron, angles 87 to 96°]", "Se": "3 Sc (2 at 2.71 and 1 at 2.74 Å) and 3 Ag (1 at 2.75 and 2 at 2.89 Å)", "S": "3 Sc (1 at 2.59 and 2 at 2.60 Å) and 2 Ag at 2.66 Å"}, "shortest_distances_of_other_pairs_Å": {"Ag–Ag": 3.8, "Sc–Sc": 3.8}, "lowest_mixture_of_other_formulas": [{"formula": "Sc2S3", "space_group": "Fddd", "share_of_atoms": 0.417, "formation_energy_eV_per_atom": -2.197, "structure_is_from": "the Materials Project"}, {"formula": "AgScSe2", "space_group": "P-3m1", "share_of_atoms": 0.333, "formation_energy_eV_per_atom": -1.281, "structure_is_from": "the Materials Project"}, {"formula": "Ag2Se", "space_group": "P2_12_12_1", "share_of_atoms": 0.25, "formation_energy_eV_per_atom": -0.132, "structure_is_from": "the Materials Project"}], "energy_above_that_mixture_meV_per_atom": 29}, "notes_on_the_results": {"notes": ["Through its 3 Se and 2 S, Ag shares a face with 1 Sc, edges with 2 Ag and 1 Sc, and corners with 4 Ag (Ag–Se–Ag 86°) and 10 Sc. Through its 3 Se and 3 S, Sc shares a face with 1 Ag, edges with 1 Ag and 6 Sc, and corners with 10 Ag.", "No moments survive from a start with parallel spins.", "The band gap is indirect, from the zone-boundary point k = (0, 0, 0.5) to the zone-boundary point k = (1, 0, −0.5). The least direct gap lies at the zone-boundary point k = (0.5, 0.5, −0.5). Here k is in the reciprocal axes of the conventional cell."]}, "run_times": {"relaxation_and_ground_state": ["The learned potential PET-MAD, first guess at the structure, which DFT may not use (4 atoms): 9 s on 4 vCPUs (AMD EPYC).", "r²SCAN single point, 2 runs (4 atoms): 10 s (108 k-points, spin-polarised) and 13 s (500 k-points) on 4 vCPUs (AMD EPYC).", "r²SCAN relaxation (4 atoms, 108 k-points, 5 steps): 10 s on 4 vCPUs (AMD EPYC).", "r²SCAN single point with band energies, 3 runs (4 atoms, 108 k-points): from 7 s (bands at 15 k-points) to 13 s (bands at 219 k-points) on 4 vCPUs (AMD EPYC), summing to 29 s.", "Together these used 4.7 vCPU-minutes."]}}